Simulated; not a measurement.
{"formula": "MnFe3Al4", "space_group": "P4/mmm", "property": "orbital make-up of the electronic states", "method": {"name": "r²SCAN, with Löwdin's projections of the states", "program": "our DFT code", "known_error": "In our tests on 61 crystals, our DFT code and VASP agreed within 0.05 eV on a centre and 1 point on a share nine times in ten, but another choice of orbitals often changes a share by 10 to 60% of itself, and typically moves a centre by 0.1 eV, or by 0.3 for an early metal's d and 0.7 for a metal's p."}, "notes": ["Our DFT code projects the states on free atoms' orbitals, made orthogonal by Löwdin's method, and our own script averages over energy, so counts and shares are approximate.", "A shell's centre is the mean energy of the middle 80% of its filled states, over all its element's atoms, and its marks are the means around their 10% and 90% points. Its count includes its share of the bonds, so a formally empty shell has one too.", "Energies are from the Fermi level, and states are counted down to −12 eV, or −17 for Al 3p. A shell may have gaps between its marks, so its centre is a mean and needn't be a level. Weight in a distant band can pull a mark far out, and the centre too.", "Densities of states are of both spins, and are converged to about 5%, except beside narrow peaks and in dips. Those at the Fermi level are averaged over about 0.1 eV, so beside a steep edge they take in its tail.", "The rest of the states lies in shells that aren't named, such as most elements' outer s, or in no orbital, as between the atoms. Most metals' empty p shells aren't projected on, so their neighbours' counts and shares take in part of that weight.", "The remaining notes are on the crystal's structure and ground state.", "r²SCAN puts the magnetic metals Cr, Fe and Co too low in energy beside many of their compounds, so one that has been made can seem unstable, most of all where that element is among its competing phases.", "r²SCAN can give a metal moments that are too large, or that the real one lacks, and can choose the wrong order."], "caution": "The crystal's structure or ground state is in some doubt; see the notes after the results.", "structure": {"cell": {"a": 2.65, "c": 14.861}, "sites": [["Mn", "1a", 0, 0, 0], ["Fe", "1b", 0, 0, 0.5], ["Fe", "2g", 0, 0, 0.2514], ["Al", "2h", 0.5, 0.5, 0.1265], ["Al", "2h", 0.5, 0.5, 0.3753]], "relaxed_in": "r²SCAN", "starting_structure": "a calculated one from the Alexandria database"}, "values": {"filled_shells": {"Mn 3d": {"electrons_per_atom": 5.8, "centre_eV": -2.2, "lower_mark_eV": -4.2, "upper_mark_eV": -0.7}, "Fe 3d": {"electrons_per_atom": 6.8, "centre_eV": -2.75, "lower_mark_eV": -4.6, "upper_mark_eV": -0.9}, "Al 3p": {"electrons_per_atom": 2.5, "centre_eV": -4.04, "lower_mark_eV": -8.0, "upper_mark_eV": -1.0}}, "states_at_the_fermi_level_per_eV_per_atom": 0.4, "mean_states_per_eV_per_atom_in_ranges_from_the_fermi_level": {"−1.5 to 0 eV": 0.65, "−0.3 to 0 eV": 0.47, "0 to 0.3 eV": 0.3, "0 to 1.5 eV": 0.64}, "shares_at_the_fermi_level_percent": {"Fe 3d": 48, "Mn 3d": 21, "Al 3p": 21, "the rest": 10}, "states_at_the_fermi_level_per_eV_per_atom_of_its_element": {"Mn 3d": 0.67, "Fe 3d": 0.51, "Al 3p": 0.17}}, "ground_state": {"method": "r²SCAN", "program": "our DFT code", "energy_above_hull_meV_per_atom": 13, "magnetic_order": "ferrimagnetic"}, "notes_on_the_results": {"notes": ["Within 1.5 eV of the Fermi level the density of states, per eV and atom and averaged over about 0.1 eV, is highest (0.99) at +1.15 eV. Within 1.5 eV of the Fermi level it is lowest (0.24) at +0.25 eV.", "The remaining notes are on the crystal's structure and ground state.", "The crystal's relaxation moved far from the starting structure."]}, "run_times": {"this_property": ["Our DFT code, r²SCAN single point with density of states (8 atoms, 507 k-points, 3,125-point k-mesh for the density of states, spin-polarised): 21 s on 16 vCPUs (AMD EPYC)."]}}